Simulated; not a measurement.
{"formula": "BaLaIn6", "space_group": "Pmm2", "property": "optical response and colour of a metal", "method": {"name": "r²SCAN", "program": "our DFT code", "known_error": "In our tests on 21 metals, its reflectance near 633 nm missed the measured one by 4 percentage points in the median, but by 19 to 28 in copper, TiN and AuAl₂, and in an earlier test by 38 in VN."}, "notes": ["The spectrum is that of independent particles, without local fields or spin–orbit coupling. The free electrons' damping isn't calculated, but taken as 0.1 eV. The transitions between bands are smeared by 0.1 eV, and their lifetimes, which would smooth peaks and dips, are left out.", "A reflectance is a flat surface's at normal incidence, and the colour is that of its mirror reflection in daylight. They and ε are means over polarisations. The film is free-standing and has that mean ε, and the sunlight is AM1.5G. The sphere is far smaller than the wavelength, and a value for a range is a mean over photon energy. The dip is the lowest clear local minimum from 390 to 750 nm, and its place is only rough.", "r²SCAN misplaces the f levels of La, so the transitions from or to them are unreliable.", "The lowest plasmon is taken as the first energy at which ε₁ rises through zero with an ε₂ under 2, or under 5 if that zero is sharp. The strongest peak of energy loss can lie far higher. Over 8 eV ε₁ often grazes zero, so the plasmon can be many eV wide, and another zero could have counted. Its energy hasn't been tested against measurement."], "values": {"unscreened_plasma_energy_of_free_electrons_eV": 3.58, "least_unscreened_plasma_energy_over_polarisations_eV": 2.41, "polarisation_of_plasmon_and_onset": "along a", "lowest_plasmon_eV": 10.83, "interband_onset_eV": null, "reflectance_percent": {"450 nm": 60, "550 nm": 62, "633 nm": 62, "650 nm": 62}, "permittivity_at_633_nm": {"ε1": -5.5, "ε2": 23}, "dip_in_reflectance": {"wavelength_nm": 420, "reflectance_percent": 60}, "interband_ε2": {"0.5 eV": 95, "0.75 eV": 50, "1 eV": 44, "1.25 eV": 38, "1.5 eV": 30, "2 eV": 23, "3 eV": 15, "5 eV": 4.1}, "plasmonic_quality_−ε1/ε2_at_633_nm": 0.24, "colour_CIELAB": {"L*": 83, "a*": -1, "b*": 1, "C*": 2}, "sunlight_absorbed_by_an_opaque_piece_percent": 35, "daylight_through_a_10_nm_film_percent": 20, "width_of_hyperbolic_range_eV": 0.0, "absorption_of_a_small_sphere_in_water_um2_per_um3": {"400 to 700 nm": 14, "700 to 1350 nm": 3.8}, "mean_interband_ε2_from_800_to_2500_nm": 46}, "structure": {"cell": {"a": 5.015, "b": 6.888, "c": 6.805}, "sites": [["Ba", "1a", 0, 0, 0], ["La", "1d", 0.5, 0.5, 0.2222], ["In", "1b", 0, 0.5, 0.8738], ["In", "1c", 0.5, 0, 0.3778], ["In", "2g", 0, 0.2705, 0.4691], ["In", "2h", 0.5, 0.2629, 0.7482]], "relaxed_in": "r²SCAN", "starting_structure": "a calculated one from the Alexandria database"}, "ground_state": {"method": "r²SCAN", "program": "our DFT code", "energy_above_hull_meV_per_atom": 87, "magnetic_order": "none"}, "repeats": [{"of": "a metal's optical spectrum", "report": ["Where the record gives no value, any figure that this repeat has for it isn't a value either.", "Optical spectrum by independent particles, in VASP with r²SCAN, on the structure that r²SCAN relaxed in our DFT code, without local fields or spin–orbit coupling. It takes from our DFT code what the highest bands add to ε₁. The free electrons' damping isn't calculated, but taken as 0.1 eV. VASP smears the transitions by 0.23 eV, against 0.1 in our DFT code, so more of the lowest ones' absorption can show at 0.5 eV. VASP's usual k-meshes left some of the spectrum's values unsettled, so they are all from a denser run.", "The free electrons' plasma energy is 3.62 eV (4.2 along a, 4.0 along b and 2.4 along c). The plasmon is given for light polarised along a, where the crystal conducts best. With the other transitions, the lowest plasmon lies at 10.85 eV, where that polarisation's ε₁ rises through zero and ε₂, with the free electrons' part, is 0.26.", "The transitions between bands give a mean ε₂ of 96 at 0.5 eV, 44 at 1 eV, 22 at 2 eV, 15 at 3 eV and 4.2 at 5 eV. For light polarised along a, their ε₂ is already over 1 at 0.3 eV, the lowest energy that is looked at, so no onset is given. A clear window, in which it stays under 1 just above the plasmon, is looked for only where the plasmon lies under 5 eV.", "At 633 nm (1.96 eV) the mean ε is −6.0 + 23i, so that −ε₁/ε₂ is 0.26, and a flat surface reflects 63%, as a mean over polarisations. By axis, ε is −12 + 23i along a, −9.9 + 20i along b and 3.8 + 26i along c. By axis it reflects 67% along a, 65% along b and 56% along c, a contrast of 12 points by the unrounded values.", "It reflects 60% at 450 nm, 62% at 550 nm and 63% at 650 nm. In daylight that is a lightness L* of 83, with a* = 0 (red is positive and green negative) and b* = 1 (yellow is positive and blue negative), for a chroma of 1.", "An opaque piece absorbs 35% of sunlight (AM1.5G), and a free film 10 nm thick, with its ε averaged over directions, would pass 20% of daylight.", "A sphere of it in water, far smaller than the wavelength, has a cross-section for absorption, in μm² for each μm³, of 14 from 400 to 700 nm and 3.7 from 700 to 1350 nm, as means over photon energy. It has no strong, clear peak between 0.5 and 5 eV, but rises to 106 by 5 eV. The sphere's plasmon needs ε₁ near −3.5 and a small ε₂.", "From 800 to 2500 nm the transitions between bands give a mean ε₂ of 49. Within that range their ε₂ is 96 at 0.5 eV, 57 at 0.75 eV, 44 at 1 eV, 38 at 1.25 eV and 30 at 1.5 eV.", "From 0.3 eV, the lowest energy that is looked at, to 2.30 eV, ε₁ is negative for one polarisation and positive for another. But to count as hyperbolic it has to be larger in size than ε₂ in both, and no such range is 0.05 eV wide. Within that stretch it comes nearest at 0.71 eV, where ε is −43 + 90i along a, −38 + 67i along b and 18 + 36i along c.", "These values are from the mean of the spectra on several k-meshes, whose plasma energies are 3.5, 3.6 and 3.8 eV."]}], "notes_on_the_results": {"notes": ["The free electrons' plasma energy is 3.58 eV (4.1 along a, 4.0 along b and 2.4 along c). The plasmon is given for light polarised along a, where the crystal conducts best. With the transitions between bands, the lowest plasmon lies at 10.83 eV, where that polarisation's ε₁ rises through zero and ε₂, with the free electrons' part, is 0.25.", "For light polarised along a, the ε₂ of the transitions between bands is already over 1 at 0.3 eV, the lowest energy that is looked at, so no onset is given. A clear window, in which it stays under 1 just above the plasmon, is looked for only where the plasmon lies under 5 eV.", "At 633 nm, by axis, ε is −11 + 23i along a, −8.8 + 20i along b and 3.6 + 26i along c. Depending on the polarisation, it reflects 66% along a, 63% along b and 56% along c, a contrast of 11 points by the unrounded values.", "The absorption of a small sphere of it in water has no strong, clear peak between 0.5 and 5 eV, but rises to 107 μm² per μm³ by 5 eV. The sphere's plasmon needs ε₁ near −3.5 and a small ε₂.", "From 0.3 eV, the lowest energy that is looked at, to 2.25 eV, ε₁ is negative for one polarisation and positive for another. But to count as hyperbolic it has to be larger in size than ε₂ in both, and no such range is 0.05 eV wide. Within that stretch it comes nearest at 0.78 eV, where ε is −37 + 78i along a, −23 + 44i along b and 17 + 33i along c."]}, "run_times": {"this_property": ["Our DFT code, r²SCAN single point with independent-particle optics (8 atoms, 250 k-points, 132 bands, k·p interpolation between the k-points): 90 s on 4 vCPUs (AMD EPYC)."]}}